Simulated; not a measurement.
{"formula": "CrNi6Ga", "space_group": "P4/mmm", "property": "relaxed structure and formation energy", "method": {"name": "r²SCAN", "program": "dft", "known_error": "On magnetic metals in our tests, it missed measured formation enthalpies by 0.08 eV per atom and volumes by 2% on average. Its competing phases and elements may have used one too. Put on one zero, their energies agreed within 0.13 meV per atom in nine of ten, but about one magnetic run in fifty ended in another state."}, "notes": ["A learned potential took the relaxation's first steps, and DFT finished it. No distortion of lower symmetry was looked for, except any that an order of spins or orbitals brings, so the crystal may be unstable against one.", "The hull is built from a list of measured and predicted phases of these elements, in the same method. Most of those were relaxed by a learned potential and then loosely by DFT, which in a few left the potential's cell as it was.", "In our tests the cohesive energies of 22 transition metals missed by 0.4 eV per atom on average, and a compound carries its elements' errors in proportion.", "The states at the Fermi level are averaged over about 0.1 eV.", "A label such as Ni1 counts that element's sites, in the structure's order.", "Our list of phases has no other structure of this formula, so none was compared.", "r²SCAN puts the magnetic metals Cr, Fe and Co too low in energy beside many of their compounds, so one that has been made can seem unstable, most of all where that element is among its competing phases. In our tests, the formation energies of CoSb, Co₂P, Zr₂Co, HfCo₂, FeGe, FeSi and Cr₃Si lay about 0.1 to 0.2 eV per atom above measured ones, but those of Pt's alloys with Cr or Fe (CrPt₃, FePt, FePt₃ and Fe₃Pt) lay about as far below.", "r²SCAN can give a metal moments that are too large, or that the real one lacks, and can choose the wrong order."], "structure": {"cell": {"a": 3.534, "c": 7.028}, "sites": [["Cr", "1a", 0, 0, 0], ["Ni", "1c", 0.5, 0.5, 0], ["Ni", "1d", 0.5, 0.5, 0.5], ["Ni", "4i", 0, 0.5, 0.2476], ["Ga", "1b", 0, 0, 0.5]], "relaxed_in": "r²SCAN", "before_relaxation": {"source": "a calculated one, made by putting other elements into a structure from the Materials Project or the Crystallography Open Database and relaxing it with the learned potential PET-OMat", "space_group": "P4/mmm", "cell": {"a": 3.557, "c": 7.056}, "sites": [["Cr", "1a", 0, 0, 0], ["Ni", "1c", 0.5, 0.5, 0], ["Ni", "1d", 0.5, 0.5, 0.5], ["Ni", "4i", 0, 0.5, 0.2435], ["Ga", "1b", 0, 0, 0.5]]}}, "values": {"formation_energy_eV_per_atom": -0.131, "energy_above_hull_meV_per_atom": 9, "cohesive_energy_eV_per_atom": 4.41, "band_gap_eV": 0.0, "states_at_fermi_level_per_eV_per_atom": 0.91, "unenhanced_sommerfeld_coefficient_mJ_per_K2_per_mol_of_atoms": 2.14, "density_g_per_cm3": 8.97, "volume_Å3_per_atom": 10.97, "magnetic_order": "ferromagnetic", "kind_of_order_is_decided_in_this_method": true, "net_moment_μB_per_formula_unit": 1.36, "dimensions_of_bonding": 3, "is_polar": false, "nearest_neighbours_Å": {"Cr–Ni": 2.48, "Ni–Ni": 2.48, "Ni–Ga": 2.5}, "neighbours": {"Cr": "12 Ni (8 at 2.48 and 4 at 2.50 Å) [cuboctahedron]", "Ni1": "8 Ni at 2.48 Å and 4 Cr at 2.50 Å [cuboctahedron]", "Ni2": "4 Ga at 2.50 Å and 8 Ni at 2.50 Å [cuboctahedron]", "Ni3": "2 Cr at 2.48 Å, 8 Ni (2 at 2.48 and 6 at 2.50 Å) and 2 Ga at 2.50 Å [cuboctahedron]", "Ga": "12 Ni at 2.50 Å [cuboctahedron]"}, "shortest_distances_of_other_pairs_Å": {"Cr–Ga": 3.51, "Cr–Cr": 3.53, "Ga–Ga": 3.53}, "lowest_mixture_of_other_formulas": [{"formula": "CrNi12Ga3", "space_group": "P4/mmm", "share_of_atoms": 0.667, "formation_energy_eV_per_atom": -0.21, "structure_is_from": "Alexandria"}, {"formula": "Ni", "share_of_atoms": 0.25}, {"formula": "Cr", "share_of_atoms": 0.083}], "energy_above_that_mixture_meV_per_atom": 9}, "notes_on_the_results": {"notes": ["The formation energy is relative to antiferromagnetic bcc Cr, ferromagnetic fcc Ni and α-Ga.", "The relaxed crystal is itself among the listed phases, one built by analogy with a form of VNi₆Ga."]}, "run_times": {"relaxation_and_ground_state": ["The learned potential PET-OMat, first guess at the structure, which DFT may not use (8 atoms): 12 s on 4 vCPUs (AMD EPYC).", "r²SCAN single point, 8 runs: from 8 s (8 atoms, 486 k-points, light settings) to 59 s (16 atoms, 256 k-points, spin-polarised, light settings) on 4 vCPUs (AMD EPYC), summing to 3.7 min.", "r²SCAN single point, 3 runs (spin-polarised, light settings): from 25 s (16 atoms, 256 k-points) to 1.8 min (32 atoms, 128 k-points) on 16 vCPUs (AMD EPYC), summing to 2.7 min.", "r²SCAN relaxation (8 atoms, 432 k-points, spin-polarised, 6 steps): 17 s on 16 vCPUs (AMD EPYC).", "r²SCAN single point (16 atoms, 256 k-points, spin-polarised, light settings): 50 s on 4 vCPUs (AMD EPYC).", "r²SCAN single point (16 atoms, 512 k-points, spin-polarised): 41 s on 16 vCPUs (AMD EPYC).", "r²SCAN relaxation (16 atoms, 256 k-points, spin-polarised, 6 steps): 1.8 min on 16 vCPUs (AMD EPYC).", "r²SCAN single point with band energies (8 atoms, 1,024 k-points, bands at 242 k-points, spin-polarised): 22 s on 16 vCPUs (AMD EPYC).", "Together these used 1.9 vCPU-hours."]}}